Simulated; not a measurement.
{"formula": "Ca4YZn5", "space_group": "P4/mmm", "property": "relaxed structure and formation energy", "method": {"name": "r²SCAN", "program": "dft", "known_error": "On alloys and other crystals with few anions or none in our tests, it missed measured formation enthalpies by 0.05 eV per atom and volumes by 1.5% on average. Its competing phases and elements may have used any of our builds. Put on one zero, their energies agreed within 0.13 meV per atom in nine of ten, but about one magnetic run in fifty ended in another state."}, "notes": ["A learned potential took the relaxation's first steps, and DFT finished it. No distortion of lower symmetry was looked for, except any that an order of spins or orbitals brings, so the crystal may be unstable against one.", "The hull is built from a list of measured and predicted phases of these elements, in the same method. Most of those were relaxed by a learned potential and then loosely by DFT, which in a few left the potential's cell as it was.", "In our tests the cohesive energies of 22 transition metals missed by 0.4 eV per atom on average, and a compound carries its elements' errors in proportion.", "The states at the Fermi level are averaged over about 0.1 eV.", "A label such as Ca1 counts that element's sites, in the structure's order.", "The formation energy is relative to fcc Ca, hcp Y (ferromagnetic in r²SCAN, unlike the real metal; the moments lower that metal by about 40 meV per Y atom) and hcp Zn.", "Our list of phases has no other structure of this formula, so none was compared."], "values": {"formation_energy_eV_per_atom": -0.263, "energy_above_hull_meV_per_atom": 25, "cohesive_energy_eV_per_atom": 2.24, "band_gap_eV": 0.0, "states_at_fermi_level_per_eV_per_atom": 0.63, "unenhanced_sommerfeld_coefficient_mJ_per_K2_per_mol_of_atoms": 1.48, "density_g_per_cm3": 3.98, "volume_Å3_per_atom": 24.03, "magnetic_order": "none", "dimensions_of_bonding": 3, "is_polar": false, "nearest_neighbours_Å": {"Y–Zn": 3.06, "Ca–Zn": 3.15}, "neighbours": {"Ca1": "8 Zn (4 at 3.17 and 4 at 3.20 Å), 1 Y at 3.58 Å and 5 Ca (4 at 3.63 and 1 at 3.68 Å)", "Ca2": "8 Zn (4 at 3.15 and 4 at 3.16 Å) and 6 Ca (4 at 3.63 and 2 at 3.68 Å)", "Y": "8 Zn at 3.06 Å, 2 Ca at 3.58 Å and 4 Y at 3.63 Å", "Zn1": "8 Ca at 3.16 Å [cube]", "Zn2": "4 Y at 3.06 Å, 4 Ca at 3.20 Å and 1 Zn at 3.34 Å", "Zn3": "8 Ca (4 at 3.15 and 4 at 3.17 Å)"}, "lowest_mixture_of_other_formulas": [{"formula": "Ca5Zn3", "space_group": "I4/mcm", "share_of_atoms": 0.4, "formation_energy_eV_per_atom": -0.191, "structure_is_from": "the Materials Project"}, {"formula": "YZn2", "space_group": "Imma", "share_of_atoms": 0.3, "formation_energy_eV_per_atom": -0.453, "structure_is_by_analogy": true}, {"formula": "CaZn", "space_group": "Pnma", "share_of_atoms": 0.3, "formation_energy_eV_per_atom": -0.252, "structure_is_by_analogy": true}], "energy_above_that_mixture_meV_per_atom": 25}, "structure": {"cell": {"a": 3.633, "c": 18.201}, "sites": [["Ca", "2g", 0, 0, 0.1968], ["Ca", "2g", 0, 0, 0.399], ["Y", "1a", 0, 0, 0], ["Zn", "1d", 0.5, 0.5, 0.5], ["Zn", "2h", 0.5, 0.5, 0.0917], ["Zn", "2h", 0.5, 0.5, 0.2992]], "relaxed_in": "r²SCAN", "before_relaxation": {"source": "a calculated one from the Alexandria database", "space_group": "P4/mmm", "cell": {"a": 3.654, "c": 18.318}, "sites": [["Ca", "2g", 0, 0, 0.1963], ["Ca", "2g", 0, 0, 0.3985], ["Y", "1a", 0, 0, 0], ["Zn", "1d", 0.5, 0.5, 0.5], ["Zn", "2h", 0.5, 0.5, 0.0918], ["Zn", "2h", 0.5, 0.5, 0.2977]]}}, "notes_on_the_results": {"notes": ["The relaxed crystal is itself among the listed phases, one from Alexandria.", "No lower state came from starting with parallel spins."]}, "run_times": {"relaxation_and_ground_state": ["The learned potential PET-MAD, first guess at the structure, which DFT may not use (10 atoms): 14 s on 4 vCPUs (AMD EPYC).", "r²SCAN single point, 5 runs (10 atoms): from 6 s (128 k-points, light settings) to 18 s (50 k-points, spin-polarised) on 4 vCPUs (AMD EPYC), summing to 67 s.", "r²SCAN relaxation (10 atoms, 162 k-points, 4 steps): 10 s on 16 vCPUs (AMD EPYC).", "r²SCAN single point with band energies (10 atoms, 256 k-points, bands at 124 k-points): 9 s on 16 vCPUs (AMD EPYC).", "Together these used 10 vCPU-minutes."]}}